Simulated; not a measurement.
{"formula": "KGd(CO3)F2", "space_group": "Fddd", "property": "magnetic ordering temperature, exchange couplings and magnons", "method": {"name": "r²SCAN fit to collinear orders' energies, with a classical Monte Carlo", "program": "The DFT code and UppASD 6.0.2", "known_error": "Our tests had too few crystals with such spins to give its error."}, "notes": ["These values belong to the calculated collinear order, which may well not be the real one, and another order would have others.", "The couplings are from the energies of collinear orders, with the relaxed crystal held. 14 runs were made, in cells of up to 64 atoms. The k-meshes have 12 to 24 points.", "The model leaves out anisotropy, which can hold a collinear order against a small gain.", "The Curie–Weiss temperature is much rougher than an ordering temperature, and can have the wrong sign where couplings compete.", "A coupling's neighbours are the number of such pairs that an atom of its first site has, on average.", "With the same couplings, quantum spins S would have mean-field and Curie–Weiss temperatures (S + 1)/S times as large as these classical ones.", "The model leaves out the spins' dipolar energy, which matters where they order at a few kelvin.", "The remaining notes are on the crystal's structure and ground state.", "The gap in r²SCAN is typically 20 to 30% too narrow, by our tests.", "r²SCAN can choose the wrong magnetic order, or give one to a crystal that really has none."], "caution": "Some of these results are doubtful; see the notes after them.", "values": {"curie_temperature_K": null, "mean_field_temperature_K": null, "curie_weiss_temperature_K": 0.07, "model_keeps_the_order": false, "magnon_bandwidth_meV": null, "mean_spins_with_what_they_induce_μB": {"Gd": 7.0}, "chief_couplings": [{"pair": "Gd–Gd", "distance_Å": 3.8, "neighbours": 2, "J_meV": 0.04}, {"pair": "Gd–Gd", "distance_Å": 4.07, "neighbours": 1, "J_meV": -0.06}, {"pair": "Gd–Gd", "distance_Å": 5.88, "neighbours": 2, "J_meV": -0.02}, {"pair": "Gd–Gd", "distance_Å": 6.38, "neighbours": 4, "J_meV": 0.01}, {"pair": "Gd–Gd", "distance_Å": 6.99, "neighbours": 2, "J_meV": 0.0}]}, "structure": {"origin_choice": 2, "cell": {"a": 6.992, "b": 11.133, "c": 21.879}, "sites": [["K", "16g", 0.125, 0.125, 0.0428], ["Gd", "16f", 0.125, 0.4423, 0.125], ["C", "16g", 0.125, 0.125, 0.503], ["O", "16g", 0.125, 0.125, 0.5625], ["O", "32h", 0.035, 0.3755, 0.0255], ["F", "32h", 0.0605, 0.0197, 0.8909]], "relaxed_in": "r²SCAN", "starting_structure": "a measured one from the Crystallography Open Database"}, "ground_state": {"method": "r²SCAN", "program": "dft", "energy_above_hull_meV_per_atom": 0, "magnetic_order": "ferromagnetic", "kind_of_order_is_decided_in_this_method": false}, "notes_on_the_results": {"notes": ["They are fitted to E = −Σ J e·e over pairs of unit vectors, so a positive J favours parallel spins. There are 7 couplings, out to 7.1 Å, which take in those of longer bonds. Of the couplings, 2 are too small to tell from none, and taken as none. The fit misses the energies by 0.00 meV per spin, where those energies span 0.14 meV per spin. One of the orders lies 0.06 meV per spin below the calculated order.", "All of one atom's couplings add up to: Gd +0.02 meV.", "Cooled in UppASD, the model ends in a spiral with a period of about 4.3 Å, 0.07 meV per spin below this order. That gain is 87.8% of the cooled state's energy. In that state the Gd–Gd pairs at 4.07 Å that are parallel in this order have a mean cosine of −1.00, and the Gd–Gd pairs at 5.88 Å that are parallel in this order have a mean cosine of −0.22.", "In a classical Monte Carlo (UppASD) the cooled state orders at 0.22 K, against 0.57 K in mean field. Since that state isn't the collinear order that was calculated, neither of its temperatures is given as a value.", "The remaining notes are on the crystal's structure and ground state.", "The magnetic order is undecided, since the lowest states are too close to rank with confidence.", "The gap depends on the order: in r²SCAN and on the same k-points, another state, with opposed spins and no net moment, has a gap that is 0.11 eV wider."]}, "run_times": {"this_property": ["r²SCAN single point, 11 runs (spin-polarised): from 12 s (32 atoms, 24 k-points) to 30 s (64 atoms, 12 k-points) on 16 vCPUs (AMD EPYC), summing to 4.4 min.", "r²SCAN single point, 3 runs (32 atoms, 24 k-points, spin-polarised): 46 to 68 s each on 4 vCPUs (AMD EPYC), summing to 2.9 min.", "UppASD, classical Heisenberg Monte Carlo temperature scan with the model's ground state (4 spins and 22 couplings per cell, supercells of some thousands of spins): 19 s on 16 vCPUs (AMD EPYC).", "Together these used 88 vCPU-minutes."]}}